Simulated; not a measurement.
{"formula": "K2ScSi4O10F", "space_group": "I4/m", "property": "infrared spectrum", "method": {"name": "r²SCAN, from the harmonic vibrations at Γ and the Born charges", "program": "dft", "known_error": "In our tests of r²SCAN on 200 measured infrared and Raman lines of 41 crystals, half of the frequencies were within 1.6% and nine in ten within 7%, soft ones worst, but no intensity was compared with a measurement."}, "notes": ["By symmetry, the optical modes are 14Ag + 13Bg + 12Eg, seen in Raman spectra alone; 13Au + 15Eu, seen in infrared spectra alone; and 11Bu, seen in neither.", "Only a few kinds of bond are examined in naming a mode's motion, so it may also stretch others.", "The lines are at their harmonic, transverse frequencies. Stability away from Γ wasn't calculated. Intensities are areas, averaged over directions and for a mole of the formula as it's written. A relative one has the largest as 100, and is null where symmetry forbids the line. Brackets give the direction of the field that is absorbed. Only the main shares of the kinetic energy are given.", "The remaining notes are on the crystal's structure and ground state.", "The gap in r²SCAN is typically 20 to 30% too narrow, by our tests."], "values": {"infrared_active_lines": 28, "strongest_line_cm-1": 1037, "its_intensity_km_per_mol": 5458, "total_intensity_km_per_mol": 13412, "highest_polar_longitudinal_frequency_cm-1": 1168, "lines": [{"frequency_cm-1": 60, "symmetry": "Ag", "relative_intensity": null, "raman_active": true, "kinetic_energy": "O 60%, Si 22%, K 18%"}, {"frequency_cm-1": 80, "symmetry": "Au (∥ c)", "relative_intensity": 0, "raman_active": false, "kinetic_energy": "O 92%"}, {"frequency_cm-1": 81, "symmetry": "Eu (⊥ c)", "relative_intensity": 0, "raman_active": false, "kinetic_energy": "O 51%, F 38%"}, {"frequency_cm-1": 101, "symmetry": "Bg", "relative_intensity": null, "raman_active": true, "kinetic_energy": "O 68%, K 25%"}, {"frequency_cm-1": 108, "symmetry": "Eg", "relative_intensity": null, "raman_active": true, "kinetic_energy": "O 43%, K 35%, Si 17%"}, {"frequency_cm-1": 111, "symmetry": "Bg", "relative_intensity": null, "raman_active": true, "kinetic_energy": "O 48%, K 45%"}, {"frequency_cm-1": 112, "symmetry": "Ag", "relative_intensity": null, "raman_active": true, "kinetic_energy": "K 58%, O 33%"}, {"frequency_cm-1": 120, "symmetry": "Bg", "relative_intensity": null, "raman_active": true, "kinetic_energy": "K 54%, O 40%"}, {"frequency_cm-1": 121, "symmetry": "Bu", "relative_intensity": null, "raman_active": false, "kinetic_energy": "K 95%"}, {"frequency_cm-1": 123, "symmetry": "Eu (⊥ c)", "relative_intensity": 2, "raman_active": false, "kinetic_energy": "K 81%"}, {"frequency_cm-1": 128, "symmetry": "Ag", "relative_intensity": null, "raman_active": true, "kinetic_energy": "K 83%"}, {"frequency_cm-1": 129, "symmetry": "Eu (⊥ c)", "relative_intensity": 1, "raman_active": false, "kinetic_energy": "K 81%"}, {"frequency_cm-1": 134, "symmetry": "Bg", "relative_intensity": null, "raman_active": true, "kinetic_energy": "K 75%, O 23%"}, {"frequency_cm-1": 135, "symmetry": "Eg", "relative_intensity": null, "raman_active": true, "kinetic_energy": "K 55%, O 26%"}, {"frequency_cm-1": 140, "symmetry": "Au (∥ c)", "relative_intensity": 2, "raman_active": false, "kinetic_energy": "K 62%, O 20%"}, {"frequency_cm-1": 142, "symmetry": "Ag", "relative_intensity": null, "raman_active": true, "kinetic_energy": "O 55%, K 40%"}, {"frequency_cm-1": 159, "symmetry": "Eu (⊥ c)", "relative_intensity": 0, "raman_active": false, "kinetic_energy": "F 46%, O 39%"}, {"frequency_cm-1": 160, "symmetry": "Au (∥ c)", "relative_intensity": 0, "raman_active": false, "kinetic_energy": "Sc 58%, K 16%"}, {"frequency_cm-1": 180, "symmetry": "Eg", "relative_intensity": null, "raman_active": true, "kinetic_energy": "O 54%, Si 37%"}, {"frequency_cm-1": 182, "symmetry": "Bu", "relative_intensity": null, "raman_active": false, "kinetic_energy": "O 72%, Si 23%"}, {"frequency_cm-1": 201, "symmetry": "Eu (⊥ c)", "relative_intensity": 0, "raman_active": false, "kinetic_energy": "F 54%, O 38%"}, {"frequency_cm-1": 203, "symmetry": "Bu", "relative_intensity": null, "raman_active": false, "kinetic_energy": "O 74%, Si 26%"}, {"frequency_cm-1": 226, "symmetry": "Ag", "relative_intensity": null, "raman_active": true, "kinetic_energy": "O 94%"}, {"frequency_cm-1": 233, "symmetry": "Eg", "relative_intensity": null, "raman_active": true, "kinetic_energy": "O 54%, Sc 33%"}, {"frequency_cm-1": 242, "symmetry": "Eu (⊥ c)", "relative_intensity": 0, "raman_active": false, "kinetic_energy": "O 67%, F 24%"}, {"frequency_cm-1": 253, "symmetry": "Au (∥ c)", "relative_intensity": 0, "raman_active": false, "kinetic_energy": "O 87%"}, {"frequency_cm-1": 265, "symmetry": "Bg", "relative_intensity": null, "raman_active": true, "kinetic_energy": "O 77%, Si 23%"}, {"frequency_cm-1": 283, "symmetry": "Eg", "relative_intensity": null, "raman_active": true, "kinetic_energy": "O 67%, Sc 27%"}, {"frequency_cm-1": 288, "symmetry": "Bg", "relative_intensity": null, "raman_active": true, "kinetic_energy": "O 75%, Si 24%"}, {"frequency_cm-1": 292, "symmetry": "Eu (⊥ c)", "relative_intensity": 12, "raman_active": false, "kinetic_energy": "Sc 43%, O 40%"}, {"frequency_cm-1": 299, "symmetry": "Bu", "relative_intensity": null, "raman_active": false, "kinetic_energy": "O 79%, Si 21%"}, {"frequency_cm-1": 307, "symmetry": "Au (∥ c)", "relative_intensity": 0, "raman_active": false, "kinetic_energy": "O 85%"}, {"frequency_cm-1": 323, "symmetry": "Eg", "relative_intensity": null, "raman_active": true, "kinetic_energy": "O 83%"}, {"frequency_cm-1": 327, "symmetry": "Eu (⊥ c)", "relative_intensity": 7, "raman_active": false, "kinetic_energy": "O 86%"}, {"frequency_cm-1": 339, "symmetry": "Ag", "relative_intensity": null, "raman_active": true, "kinetic_energy": "O 75%"}, {"frequency_cm-1": 346, "symmetry": "Au (∥ c)", "relative_intensity": 6, "raman_active": false, "kinetic_energy": "Si 53%, O 43%"}, {"frequency_cm-1": 357, "symmetry": "Bg", "relative_intensity": null, "raman_active": true, "kinetic_energy": "O 90%"}, {"frequency_cm-1": 360, "symmetry": "Ag", "relative_intensity": null, "raman_active": true, "kinetic_energy": "O 69%, Sc 21%"}, {"frequency_cm-1": 363, "symmetry": "Eu (⊥ c)", "relative_intensity": 13, "raman_active": false, "kinetic_energy": "O 81%"}, {"frequency_cm-1": 390, "symmetry": "Bg", "relative_intensity": null, "raman_active": true, "kinetic_energy": "O 97%"}, {"frequency_cm-1": 409, "symmetry": "Bu", "relative_intensity": null, "raman_active": false, "kinetic_energy": "O 63%, Si 37%"}, {"frequency_cm-1": 415, "symmetry": "Eu (⊥ c)", "relative_intensity": 1, "raman_active": false, "kinetic_energy": "O 93%"}, {"frequency_cm-1": 416, "symmetry": "Bu", "relative_intensity": null, "raman_active": false, "kinetic_energy": "O 64%, Si 36%"}, {"frequency_cm-1": 425, "symmetry": "Ag", "relative_intensity": null, "raman_active": true, "kinetic_energy": "Sc 54%, O 32%"}, {"frequency_cm-1": 434, "symmetry": "Eg", "relative_intensity": null, "raman_active": true, "kinetic_energy": "O 66%, Si 31%"}, {"frequency_cm-1": 445, "symmetry": "Bg", "relative_intensity": null, "raman_active": true, "kinetic_energy": "O 71%, Si 28%"}, {"frequency_cm-1": 449, "symmetry": "Au (∥ c)", "relative_intensity": 3, "raman_active": false, "kinetic_energy": "F 83%"}, {"frequency_cm-1": 475, "symmetry": "Ag", "relative_intensity": null, "raman_active": true, "kinetic_energy": "O 76%, Si 20%"}, {"frequency_cm-1": 487, "symmetry": "Ag", "relative_intensity": null, "raman_active": true, "kinetic_energy": "O 80%, Si 17%"}, {"frequency_cm-1": 491, "symmetry": "Au (∥ c)", "relative_intensity": 17, "raman_active": false, "kinetic_energy": "O 59%, Si 36%"}, {"frequency_cm-1": 495, "symmetry": "Eg", "relative_intensity": null, "raman_active": true, "kinetic_energy": "O 48%, Si 34%, Sc 17%"}, {"frequency_cm-1": 501, "symmetry": "Eu (⊥ c)", "relative_intensity": 3, "raman_active": false, "kinetic_energy": "O 55%, Si 31%"}, {"frequency_cm-1": 502, "symmetry": "Bu", "relative_intensity": null, "raman_active": false, "kinetic_energy": "O 89%"}, {"frequency_cm-1": 551, "symmetry": "Au (∥ c)", "relative_intensity": 0, "raman_active": false, "kinetic_energy": "F 88%"}, {"frequency_cm-1": 563, "symmetry": "Ag", "relative_intensity": null, "raman_active": true, "kinetic_energy": "O 57%, Si 43%"}, {"frequency_cm-1": 568, "symmetry": "Bu", "relative_intensity": null, "raman_active": false, "kinetic_energy": "Si 67%, O 33%"}, {"frequency_cm-1": 618, "symmetry": "Eu (⊥ c)", "relative_intensity": 17, "raman_active": false, "kinetic_energy": "Si 53%, O 44%"}, {"frequency_cm-1": 664, "symmetry": "Eg", "relative_intensity": null, "raman_active": true, "kinetic_energy": "Si 68%, O 32%"}, {"frequency_cm-1": 701, "symmetry": "Bg", "relative_intensity": null, "raman_active": true, "kinetic_energy": "Si 58%, O 42%"}, {"frequency_cm-1": 744, "symmetry": "Ag", "relative_intensity": null, "raman_active": true, "kinetic_energy": "Si 87%", "motion": "stretches Si–O"}, {"frequency_cm-1": 753, "symmetry": "Au (∥ c)", "relative_intensity": 3, "raman_active": false, "kinetic_energy": "Si 81%, O 19%", "motion": "stretches Si–O"}, {"frequency_cm-1": 769, "symmetry": "Eu (⊥ c)", "relative_intensity": 3, "raman_active": false, "kinetic_energy": "Si 81%, O 19%", "motion": "stretches Si–O"}, {"frequency_cm-1": 806, "symmetry": "Bg", "relative_intensity": null, "raman_active": true, "kinetic_energy": "Si 76%, O 24%", "motion": "stretches Si–O"}, {"frequency_cm-1": 1000, "symmetry": "Au (∥ c)", "relative_intensity": 34, "raman_active": false, "kinetic_energy": "O 78%, Si 22%", "motion": "stretches Si–O"}, {"frequency_cm-1": 1001, "symmetry": "Eg", "relative_intensity": null, "raman_active": true, "kinetic_energy": "O 77%, Si 23%", "motion": "stretches Si–O"}, {"frequency_cm-1": 1010, "symmetry": "Bu", "relative_intensity": null, "raman_active": false, "kinetic_energy": "O 78%, Si 22%", "motion": "stretches Si–O"}, {"frequency_cm-1": 1014, "symmetry": "Ag", "relative_intensity": null, "raman_active": true, "kinetic_energy": "O 79%, Si 21%", "motion": "stretches Si–O"}, {"frequency_cm-1": 1030, "symmetry": "Eg", "relative_intensity": null, "raman_active": true, "kinetic_energy": "O 66%, Si 34%", "motion": "stretches Si–O"}, {"frequency_cm-1": 1031, "symmetry": "Bg", "relative_intensity": null, "raman_active": true, "kinetic_energy": "O 60%, Si 40%", "motion": "stretches Si–O"}, {"frequency_cm-1": 1037, "symmetry": "Eu (⊥ c)", "relative_intensity": 100, "raman_active": false, "kinetic_energy": "O 61%, Si 39%", "motion": "stretches Si–O"}, {"frequency_cm-1": 1039, "symmetry": "Bu", "relative_intensity": null, "raman_active": false, "kinetic_energy": "O 63%, Si 37%", "motion": "stretches Si–O"}, {"frequency_cm-1": 1045, "symmetry": "Au (∥ c)", "relative_intensity": 0, "raman_active": false, "kinetic_energy": "O 95%", "motion": "stretches Si–O"}, {"frequency_cm-1": 1095, "symmetry": "Bg", "relative_intensity": null, "raman_active": true, "kinetic_energy": "O 84%, Si 16%", "motion": "stretches Si–O"}, {"frequency_cm-1": 1097, "symmetry": "Bu", "relative_intensity": null, "raman_active": false, "kinetic_energy": "O 79%, Si 21%", "motion": "stretches Si–O"}, {"frequency_cm-1": 1101, "symmetry": "Eu (⊥ c)", "relative_intensity": 10, "raman_active": false, "kinetic_energy": "O 79%, Si 21%", "motion": "stretches Si–O"}, {"frequency_cm-1": 1103, "symmetry": "Eg", "relative_intensity": null, "raman_active": true, "kinetic_energy": "O 82%, Si 17%", "motion": "stretches Si–O"}, {"frequency_cm-1": 1130, "symmetry": "Au (∥ c)", "relative_intensity": 8, "raman_active": false, "kinetic_energy": "O 68%, Si 31%", "motion": "stretches Si–O"}, {"frequency_cm-1": 1146, "symmetry": "Ag", "relative_intensity": null, "raman_active": true, "kinetic_energy": "O 64%, Si 36%", "motion": "stretches Si–O"}]}, "structure": {"cell": {"a": 11.221, "c": 8.169}, "sites": [["K", "8h", 0.1832, 0.1819, 0], ["Sc", "4e", 0, 0, 0.2551], ["Si", "16i", 0.0112, 0.6863, 0.3084], ["O", "8h", 0.183, 0.4466, 0], ["O", "16i", 0.0014, 0.1842, 0.2348], ["O", "16i", 0.1138, 0.6149, 0.2048], ["F", "2a", 0, 0, 0], ["F", "2b", 0, 0, 0.5]], "relaxed_in": "r²SCAN", "starting_structure": "a measured one from the Crystallography Open Database"}, "ground_state": {"method": "r²SCAN", "program": "dft", "energy_above_hull_meV_per_atom": 0, "magnetic_order": "none"}, "notes_on_the_results": {"notes": ["The Born charges, as means over directions and each element's atoms, are 1.17 for K, 3.93 for Sc, 3.29 for Si, −1.81 for O and −1.33 for F. A line's dipole needn't follow from the mean Born charges, since their principal values run from −3.05 to −1.12 for O and from −2.51 to −0.70 for F."]}, "run_times": {"this_property": ["r²SCAN DFPT Γ-point phonons, permittivity and Born charges with their ground state (36 atoms, 3×3×3 k-mesh, further k-points of its own for the field's response): 70 s on 16 vCPUs (AMD EPYC)."]}}